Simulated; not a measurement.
{"formula": "Pd2Pt2Au3", "space_group": "C2/m", "property": "orbital make-up of the electronic states", "method": {"name": "r²SCAN, with Löwdin's projections of the states", "program": "our DFT code", "known_error": "In our tests on 61 crystals, our DFT code and VASP agreed within 0.05 eV on a centre and 1 point on a share nine times in ten, but another choice of orbitals often changes a share by 10 to 60% of itself, and typically moves a centre by 0.1 eV, or by 0.3 for an early metal's d and 0.7 for a metal's p."}, "notes": ["Our DFT code projects the states on free atoms' orbitals, made orthogonal by Löwdin's method, and our own script averages over energy, so counts and shares are approximate.", "A shell's centre is the mean energy of the middle 80% of its filled states, over all its element's atoms, and its marks are the means around their 10% and 90% points. Its count includes its share of the bonds, so a formally empty shell has one too.", "Energies are from the Fermi level, and states are counted down to −12 eV. A shell may have gaps between its marks, so its centre is a mean and needn't be a level. Weight in a distant band can pull a mark far out, and the centre too.", "Densities of states are of both spins, and are converged to about 5%, except beside narrow peaks and in dips. Those at the Fermi level are averaged over about 0.1 eV, so beside a steep edge they take in its tail.", "The rest of the states lies in shells that aren't named, such as most elements' outer s, or in no orbital, as between the atoms. Most metals' empty p shells aren't projected on, so their neighbours' counts and shares take in part of that weight.", "These states are calculated without spin–orbit coupling, which would split Au 5d and Pt 5d."], "structure": {"cell": {"a": 8.874, "b": 3.971, "c": 6.472, "beta": 99.28}, "sites": [["Pd", "4i", 0.4299, 0, 0.2931], ["Pt", "4i", 0.1429, 0, 0.4341], ["Au", "2a", 0, 0, 0], ["Au", "4i", 0.2861, 0, 0.8533]], "relaxed_in": "r²SCAN", "starting_structure": "a calculated one from the Alexandria database"}, "values": {"filled_shells": {"Pd 4d": {"electrons_per_atom": 9.3, "centre_eV": -2.35, "lower_mark_eV": -5.0, "upper_mark_eV": -0.5}, "Pt 5d": {"electrons_per_atom": 9.0, "centre_eV": -2.74, "lower_mark_eV": -5.3, "upper_mark_eV": -0.5}, "Au 5d": {"electrons_per_atom": 9.7, "centre_eV": -4.09, "lower_mark_eV": -6.0, "upper_mark_eV": -1.5}}, "states_at_the_fermi_level_per_eV_per_atom": 0.67, "mean_states_per_eV_per_atom_in_ranges_from_the_fermi_level": {"−1.5 to 0 eV": 1.41, "−0.3 to 0 eV": 1.09, "0 to 0.3 eV": 0.59, "0 to 1.5 eV": 0.35}, "shares_at_the_fermi_level_percent": {"Pt 5d": 48, "Pd 4d": 30, "Au 5d": 10, "the rest": 13}, "states_at_the_fermi_level_per_eV_per_atom_of_its_element": {"Pd 4d": 0.69, "Pt 5d": 1.11, "Au 5d": 0.15}}, "ground_state": {"method": "r²SCAN", "program": "our DFT code", "energy_above_hull_meV_per_atom": 45, "magnetic_order": "none"}, "notes_on_the_results": {"notes": ["Within 1.5 eV of the Fermi level the density of states, per eV and atom and averaged over about 0.1 eV, is highest (1.73) at −0.55 eV. Within 1.5 eV of the Fermi level it is lowest (0.26) at +1.35 eV."]}, "run_times": {"this_property": ["Our DFT code, r²SCAN single point with density of states (7 atoms, 600 k-points, 3,564-point k-mesh for the density of states): 37 s on 16 vCPUs (AMD EPYC)."]}}